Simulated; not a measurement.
{"formula": "AgCd2GaSe4", "space_group": "Pmn2_1", "property": "refractive index and optical absorption", "method": {"name": "r²SCAN+rVV10 by independent particles, moved to HSE06's gap, without excitons, local fields, phonons or spin–orbit coupling", "program": "dft", "known_error": "In our tests on 54 crystals with direct gaps over 1.2 eV, it missed the refractive index measured below the gap by 3% on average, while Abbe numbers were about a quarter too high, and absorption near the edge was often only half the measured."}, "notes": ["The onsets share the error of HSE06's gap. In our tests on 80 compounds of Cu or Ag, HSE06 missed the measured gap by 0.35 eV on average, and was usually too narrow.", "The remaining notes are on the crystal's structure and ground state.", "r²SCAN+rVV10 puts Cu's and Ag's filled d levels too high, so such a compound's gap is typically 0.6 to 1.1 eV too narrow, and can close."], "caution": "Some of these results are doubtful; see the notes after them.", "structure": {"cell": {"a": 8.481, "b": 7.217, "c": 6.912}, "sites": [["Ag", "2a", 0, 0.1579, 0], ["Cd", "4b", 0.2466, 0.3252, 0.495], ["Ga", "2a", 0, 0.8228, 0.4997], ["Se", "2a", 0, 0.1367, 0.6183], ["Se", "2a", 0, 0.822, 0.1513], ["Se", "4b", 0.2369, 0.6744, 0.6128]], "relaxed_in": "r²SCAN+rVV10", "starting_structure": "a calculated one from the Open Quantum Materials Database"}, "values": {"refractive_index_at_long_wavelengths": 2.55, "electronic_permittivity": 6.5, "refractive_index_at_589_nm": 2.77, "refractive_index_at_589_nm_by_polarisation": {"along a": 2.77, "along b": 2.73, "along c": 2.8}, "birefringence_at_long_wavelengths": 0.021, "birefringence_at_589_nm": 0.072, "abbe_number": null, "onset_of_direct_absorption_at_1_per_μm_eV": 1.63, "onset_above_band_gap_eV": 0.1, "onset_of_direct_absorption_at_10_per_μm_eV": 3.06, "direct_absorption_at_589_nm_per_μm": 5.1, "efficiency_of_an_ideal_solar_cell_0.5_μm_thick_by_direct_absorption_percent": 28.4}, "ground_state": {"method": "r²SCAN+rVV10", "program": "dft", "energy_above_hull_meV_per_atom": 2, "magnetic_order": "none"}, "notes_on_the_results": {"notes": ["Every transition is moved up by 0.55 eV, which makes the least direct gap 1.53 eV, as in HSE06. That is also its band gap.", "The transition across r²SCAN+rVV10's least direct gap, at Γ, is allowed: its Kane energy 2|p|²/m is 2.90 eV, as a mean over polarisations (0.00 along a, 8.7 along b and 0.00 along c). Another strong transition lies only 0.11 eV higher, and isn't counted.", "Some polarisation reaches 1 per μm at 1.56 eV, and at 1.68 eV all of them do, a spread of 0.13 eV. By axis, it is first reached at 1.65 eV along a, 1.56 eV along b and 1.68 eV along c.", "Up to 9 eV, the mean ε₂, smoothed, has peaks of 7.9 at 5.0 eV and 8.1 at 6.9 eV.", "Light of 589 nm lies above the direct gap, so the index there is the real part of a complex one, which we haven't tested and which can change fast with the wavelength. The mean index doesn't rise from 656 nm to 486, where it is 2.79 and 2.77, so it has no Abbe number.", "Sunlight (AM1.5G) offers 27.8 mA/cm² above the band gap of 1.53 eV, of which a film 500 nm thick on a mirror, with no reflection at its front, absorbs 25.0. With only the radiative loss of a perfect absorber with that gap, a film's efficiency would be 28.4%.", "Spin–orbit coupling, which is left out, narrows the band gap by 0.06 eV, and may move the onsets by as much."]}, "run_times": {"this_property": ["HSE06 single point (16 atoms, 32 k-points): 36 s on 32 vCPUs (AMD EPYC).", "r²SCAN+rVV10 single point with independent-particle optics, 2 runs (16 atoms, 96 k-points): 29 s (1 k-point for the optics, 25 empty bands) and 12 min (77 empty bands) on 16 vCPUs (AMD EPYC).", "Together these used 3.6 vCPU-hours."]}}